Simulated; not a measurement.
{"series": "Light atoms in amorphous W₂C", "what_changes": "the guest", "about": "These values are gathered from the members' own records, and the series may have further members that aren't given here. A pair of members is compared in the methods that have both. The methods disagree on it if two put it in opposite orders, each by more than any stated margin, and it's otherwise too close to tell if one is within that margin. Signs are counted likewise. A percentage is null where the mean size is within the margin. Agreement between methods doesn't show that they're right.", "quantities": [{"quantity": "the solution energy at a cell's lowest site, from the element's gas (or diamond, or α-boron), in eV"}, {"quantity": "the activation energy of permeation: the highest saddle on the lowest endless chain, from the element's gas (or diamond, or α-boron), in eV", "methods_and_checks": ["Plane-wave PAW DFT in VASP 6.6.1, as means over periodic cells of 100 to 120 atoms that learned potentials quenched. The learned potential PET-MAD-S 1.6 mapped the guest's sites and hops. r²SCAN chose among them, and relaxed the lowest site and the highest saddle. PBEsol and RPBE are single points on those structures, scaled to their own volumes of the host, and may themselves prefer others. No value includes vibrations, and the search can miss a lower site or chain. Between the cells of one glass, the activation energy of diffusion has a standard deviation of about 15%. The solution energy's is 0.06 eV for H in alloys and 0.2 eV in nitrides and carbides (of a typical 0.4 eV), 0.2 to 0.3 eV for N, O and F (about 10%), 0.3 to 0.4 eV for B, C and Cl (35 to 50%), and 0.2, 0.45 and 0.7 eV for He, S and Ar (about 20%). Br's is 0.7 eV, as large as its typical value. A smaller difference between two hosts may be chance. This sort of case hasn't been checked against measurements. For H in metallic glasses, the same calculation mostly gave barriers that were too high, by 30 to 80%, and too low a D."]}, {"quantity": "the activation energy of diffusion: the highest saddle on the lowest endless chain, over the lowest site, in eV", "methods_and_checks": ["Plane-wave PAW DFT in VASP 6.6.1, as means over periodic cells of 100 to 120 atoms that learned potentials quenched. The learned potential PET-MAD-S 1.6 mapped the guest's sites and hops. r²SCAN chose among them, and relaxed the lowest site and the highest saddle. PBEsol and RPBE are single points on those structures, scaled to their own volumes of the host, and may themselves prefer others. No value includes vibrations, and the search can miss a lower site or chain. Between the cells of one glass, the activation energy of diffusion has a standard deviation of about 15%. The solution energy's is 0.06 eV for H in alloys and 0.2 eV in nitrides and carbides (of a typical 0.4 eV), 0.2 to 0.3 eV for N, O and F (about 10%), 0.3 to 0.4 eV for B, C and Cl (35 to 50%), and 0.2, 0.45 and 0.7 eV for He, S and Ar (about 20%). Br's is 0.7 eV, as large as its typical value. A smaller difference between two hosts may be chance. This sort of case hasn't been checked against measurements. For H in metallic glasses, the same calculation mostly gave barriers that were too high, by 30 to 80%, and too low a D."], "agreement": {"margin": 0.05, "all methods": {"on_each_pair's_order": {"agree": 13, "disagree": 0, "too_close_to_tell": 2}}}}]}